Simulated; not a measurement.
{"formula": "SrAgInSn2", "space_group": "I-4m2", "property": "Bader charges", "method": {"name": "r²SCAN, with Bader's analysis of the density", "program": "our DFT code", "known_error": "In our tests on over 100 crystals, our DFT code's and VASP's mean charges of an element differed by 0.01 e in the median, and by about 0.3 e at most, in perchlorates, where our DFT code's match a calculation with all the electrons."}, "notes": ["A Bader charge is not an oxidation state: in a salt it's usually smaller, and in an alloy it also counts how the atoms share the space.", "Our own script averages the atoms' charges, and gives any maximum of the density on a bond between two like atoms of a non-metal or metalloid to those atoms.", "Electrons between the atoms, as in an electride, count as an atom's unless the density has a maximum there.", "The values leave out spin–orbit coupling.", "The remaining notes are on the crystal's structure and ground state.", "r²SCAN puts grey tin, the reference for Sn, about 0.1 eV per atom too far below white tin, the metal (against the real difference in Mehl et al., arXiv:2010.07168). So a metal's formation energy can be about 0.1 eV too high for each Sn atom, as our fit to measured intermetallics also finds, with a wide scatter. That changes its energy above the hull only where elemental Sn is a competing phase."], "structure": {"cell": {"a": 4.838, "c": 11.991}, "sites": [["Sr", "2a", 0, 0, 0], ["Ag", "2c", 0, 0.5, 0.25], ["In", "2d", 0, 0.5, 0.75], ["Sn", "4e", 0, 0, 0.3825]], "relaxed_in": "r²SCAN", "starting_structure": "a calculated one from the Alexandria database"}, "values": {"mean_charges_e": {"Sr": 1.44, "Ag": -0.37, "In": 0.03, "Sn": -0.55}, "mean_basin_volumes_Å3": {"Sr": 22.3, "Ag": 25.6, "In": 26.9, "Sn": 32.8}}, "ground_state": {"method": "r²SCAN", "program": "our DFT code", "energy_above_hull_meV_per_atom": 70, "magnetic_order": "none"}, "run_times": {"this_property": ["Our DFT code, r²SCAN single point with Bader charges (5 atoms, 600 k-points): 19 s on 4 vCPUs (AMD EPYC)."]}}